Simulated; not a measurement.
{"formula": "MgCdGe2P4", "space_group": "I-4", "property": "infrared spectrum", "method": {"name": "r²SCAN, from the harmonic vibrations at Γ and the Born charges", "program": "dft", "known_error": "In our tests of r²SCAN on 200 measured infrared and Raman lines of 41 crystals, half of the frequencies were within 1.6% and nine in ten within 7%, soft ones worst, but no intensity was compared with a measurement."}, "notes": ["By symmetry, the optical modes are 3A, seen in Raman spectra alone; and 6B + 6E, seen in both Raman and infrared spectra.", "The lines are at their harmonic, transverse frequencies. Stability away from Γ wasn't calculated. Only some are described one by one, mostly the strongest. Intensities are areas, averaged over directions and for a mole of the formula as it's written. A relative one has the largest as 100. Brackets give the direction of the field that is absorbed. Only the main shares of the kinetic energy are given. A line with no motion named may still stretch bonds.", "The remaining notes are on the crystal's structure and ground state.", "The gap in r²SCAN is typically 20 to 30% too narrow, by our tests."], "structure": {"cell": {"a": 5.759, "c": 10.725}, "sites": [["Mg", "2a", 0, 0, 0], ["Cd", "2c", 0, 0.5, 0.25], ["Ge", "2b", 0, 0, 0.5], ["Ge", "2d", 0, 0.5, 0.75], ["P", "8g", 0.218, 0.253, 0.6233]], "relaxed_in": "r²SCAN", "starting_structure": "a calculated one from the Open Quantum Materials Database"}, "values": {"infrared_active_lines": 12, "strongest_line_cm-1": 375, "its_intensity_km_per_mol": 858, "total_intensity_km_per_mol": 2670, "highest_polar_longitudinal_frequency_cm-1": 404, "lines": [{"frequency_cm-1": 83, "symmetry": "E (⊥ c)", "relative_intensity": 0, "raman_active": true, "kinetic_energy": "Cd 48%, P 24%, Ge 18%"}, {"frequency_cm-1": 215, "symmetry": "E (⊥ c)", "relative_intensity": 9, "raman_active": true, "kinetic_energy": "Ge 33%, P 30%, Mg 22%"}, {"frequency_cm-1": 241, "symmetry": "B (∥ c)", "relative_intensity": 4, "raman_active": true, "kinetic_energy": "Ge 60%, P 19%"}, {"frequency_cm-1": 315, "symmetry": "E (⊥ c)", "relative_intensity": 31, "raman_active": true, "kinetic_energy": "P 56%, Mg 25%, Ge 16%"}, {"frequency_cm-1": 315, "symmetry": "B (∥ c)", "relative_intensity": 59, "raman_active": true, "kinetic_energy": "P 60%, Mg 23%"}, {"frequency_cm-1": 366, "symmetry": "E (⊥ c)", "relative_intensity": 77, "raman_active": true, "kinetic_energy": "P 69%, Ge 20%", "motion": "stretches Ge–P"}, {"frequency_cm-1": 375, "symmetry": "E (⊥ c)", "relative_intensity": 100, "raman_active": true, "kinetic_energy": "P 67%, Mg 17%, Ge 16%", "motion": "stretches Ge–P"}, {"frequency_cm-1": 382, "symmetry": "B (∥ c)", "relative_intensity": 30, "raman_active": true, "kinetic_energy": "P 80%, Ge 18%", "motion": "stretches Ge–P"}, {"frequency_cm-1": 384, "symmetry": "B (∥ c)", "relative_intensity": 0, "raman_active": true, "kinetic_energy": "P 79%, Mg 16%", "motion": "stretches Ge–P"}], "all_absorbing_lines_cm-1": [83, 88, 140, 146, 215, 241, 315, 315, 366, 375, 382, 384], "their_relative_intensities": [1, 0, 0, 0, 9, 4, 31, 59, 77, 100, 30, 0]}, "ground_state": {"method": "r²SCAN", "program": "dft", "energy_above_hull_meV_per_atom": 0, "magnetic_order": "none"}, "notes_on_the_results": {"notes": ["The Born charges, as means over directions and each element's atoms, are 1.93 for Mg, 1.93 for Cd, 2.28 for Ge and −2.11 for P."]}, "run_times": {"this_property": ["r²SCAN DFPT Γ-point phonons, permittivity and Born charges with their ground state (8 atoms, 5×5×5 k-mesh, 6×6×6 k-mesh for the field's response in a reduced basis): 2.8 min on 16 vCPUs (AMD EPYC)."]}}